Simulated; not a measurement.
{"title": "Dissociative adsorption, on bare AlN(10-10): WF₆ dissociates at its bond to F", "sort": "dissociative adsorption", "process": "Steps of this sort occur in chemical vapour and atomic layer deposition. These molecules and this surface are one of many combinations that were calculated for comparison, and need not be a working process.", "equation": "WF₆ → WF₅* + F*", "notation": "A star marks what is bound to the surface.", "surface": "bare AlN(10-10)", "molecules": ["WF₆, tungsten hexafluoride"], "series": [{"series": "on several surfaces: WF₆ dissociates at its bond to F", "what_changes": "the surface", "here": "bare AlN(10-10)"}], "method": {"slab": "The slab was cut from the bulk crystal, with 4 bilayers and a bare, relaxed back. The lowest 2 are held. The cell has r²SCAN+rVV10's own lattice constants. For this record DFT relaxed all but the 48 held atoms of the slab's 96 (Al₄₈N₄₈), in a periodic cell of 10.56 by 9.95 Å at 118° (0.93 nm²) that is 27.5 Å high.", "dft": "Plane-wave PAW DFT in our DFT code, with a cutoff of 570 eV (around which the plane waves fade out), the Γ point alone, Gaussian smearing of 0.01 eV and a dipole correction. Each gas is one molecule in a box, at the same cutoff. Structures were converged on r²SCAN+rVV10's own forces, to 0.03 eV/Å unless a doubt says otherwise, by our optimiser, in which a learned potential only chooses the next point. Each energy is then a single point with a search for lower electronic states, magnetic ones included. The values in HSE06-D3(BJ), rev-vdW-DF2, RPBE and ωB97M-V are such single points on r²SCAN+rVV10's structures, and not those methods' own minima or saddles. RPBE has no dispersion term, so can put a state that dispersion binds, as it does a large adsorbed molecule, far too high.", "search": "Paths were searched with the potential PET-MAD (PET-MAD-S 1.6, learned from r²SCAN without spin), with D3(BJ) added. From 6 choices of reacting atoms it relaxed 220 poses with the bonds half made, tried to climb from 33 of them to saddles, and drove the bonds from 20 other starts, and found 15 paths, repeats included. The choices were of these sorts: with the molecule's W brought to an N atom bonded to three Al, and its F to an Al atom bonded to three N, across the bond between those; with the molecule's W brought to an N atom bonded to three Al, and its F to an Al atom bonded to three N; with the molecule's W brought to an N atom bonded to four Al, and its F to an Al atom bonded to three N, across the bond between those. A second learned potential made 149 further searches for saddles and relaxed 200 poses of the adsorbed gas. 2 of the lowest paths were then tried in DFT. The record gives one that runs downhill from the gas if there is one, and otherwise the lowest, preferring those without side reactions. Each saddle has a negative curvature in DFT, and was followed down on both sides. A lower path, or another reaction altogether, may exist. Any barrier between the gas and the path's start wasn't searched for in DFT.", "zero_point_terms": "They are harmonic, from the vibrations of 15 atoms at and around the reacting bonds, with all the others held. Each is for r²SCAN+rVV10's own states, and needn't suit a method whose value is between others.", "warnings": "The optimiser's points go through the program's interface for dynamics, which can warn of a trajectory's energy whenever the search jumps to an unrelated structure. A real change of electronic state at a given structure shows against its single point, and is then listed as a doubt."}, "known_errors": ["This sort of step missed our check against measurements. Against 2 measured activation energies of water's and methanol's sticking on Si(001), with zero-point terms added, r²SCAN+rVV10 was off by 0.45 eV on average (123% of their mean size), and too low in each. On the same structures the error was 0.27 eV (74%) in HSE06-D3(BJ), 0.33 eV (92%) in rev-vdW-DF2, 0.15 eV (40%) in RPBE. An apparent activation energy of sticking is only a rough measure of the saddle's energy from the gas. No precursor was checked.", "In 97 random steps of this kind, searched with one potential, a second search with twice the tries found a path more than 0.1 eV lower, or one with no barrier, in 16, where barriers averaged 0.9 eV. Three slower ones hadn't ended, and neither search can find a mechanism that wasn't among its routes.", "On our structures, mostly of non-metals, VASP's single points repeated 133 of r²SCAN+rVV10's barriers to 0.008 eV on average (1% of their mean size), and 159 reaction energies to 0.012 eV (1%). A finer k-mesh moved such values by under 0.01 eV on average (under 1%), and by 0.17 eV at most.", "Energies are electronic ones, extrapolated to no smearing, with no zero-point, thermal or entropy terms and no spin–orbit coupling. They hold for this slab and coverage, and the slab's size wasn't varied for this case."], "doubts": ["Some of these results are doubtful; see the notes after them."], "reacting_bonds": {"site_and_mechanism": "with the molecule's W brought to an N atom bonded to three Al, and its F to an Al atom bonded to three N", "bonds_to_form": ["W97–N93", "F98–Al88"], "bonds_to_break": ["W97–F98"]}, "outcome": "One saddle was found on the path.", "values": [{"quantity": "barrier", "definition": "The energy of the saddle less that of the path's start.", "eV": {"r²SCAN+rVV10": 0.01, "HSE06-D3(BJ)": 0.01, "rev-vdW-DF2": 0.0, "RPBE": -0.03}, "agreement": "The slab's 3 methods with dispersion span 0.01 eV.", "zero_point_term_to_add_eV": {"r²SCAN+rVV10": -0.02}}, {"quantity": "saddle's energy from the gas", "definition": "The energy of the saddle less that of the reactants apart. It's negative where the saddle lies below the gas's level.", "eV": {"r²SCAN+rVV10": -4.03, "HSE06-D3(BJ)": -4.0, "rev-vdW-DF2": -3.52, "RPBE": -2.32}, "agreement": "The slab's 3 methods with dispersion agree on the sign, and span 0.51 eV, or 13% of r²SCAN+rVV10's value. RPBE, without dispersion, has the same sign as r²SCAN+rVV10.", "zero_point_term_to_add_eV": {"r²SCAN+rVV10": -0.01}}, {"quantity": "reverse barrier, with further reactions", "definition": "The energy of the saddle less that of the path's end. It isn't that of the equation as written, since other bonds have changed too (in the path's end, Al87–F102, Al89–F103, Al90–F101 and N95–W97 formed, and W97–F102 lengthened by over a fifth, and W97–F101 and W97–F103 parted).", "eV": {"r²SCAN+rVV10": 2.81, "HSE06-D3(BJ)": 3.06, "rev-vdW-DF2": 2.66, "RPBE": 2.78}, "agreement": "The slab's 3 methods with dispersion span 0.40 eV, or 14% of r²SCAN+rVV10's value.", "zero_point_term_to_add_eV": {"r²SCAN+rVV10": -0.03}}, {"quantity": "adsorption energy", "definition": "The energy of the path's start less that of the reactants apart. It's negative where the gas binds, before it reacts. Only places near the reacting sites were searched.", "eV": {"r²SCAN+rVV10": -4.04, "HSE06-D3(BJ)": -4.01, "rev-vdW-DF2": -3.51, "RPBE": -2.3}, "agreement": "The slab's 3 methods with dispersion agree on the sign, and span 0.53 eV, or 13% of r²SCAN+rVV10's value. RPBE, without dispersion, has the same sign as r²SCAN+rVV10.", "zero_point_term_to_add_eV": {"r²SCAN+rVV10": 0.01}}, {"quantity": "reaction energy, with further reactions", "definition": "The energy of the path's end less that of the reactants apart. It's negative where the step releases energy. The product is the minimum in which this path ends, and may not be the lowest. It isn't that of the equation as written, since other bonds have changed too (in the path's end, Al87–F102, Al89–F103, Al90–F101 and N95–W97 formed, and W97–F102 lengthened by over a fifth, and W97–F101 and W97–F103 parted).", "eV": {"r²SCAN+rVV10": -6.84, "HSE06-D3(BJ)": -7.06, "rev-vdW-DF2": -6.17, "RPBE": -5.11}, "agreement": "The slab's 3 methods with dispersion agree on the sign, and span 0.89 eV, or 13% of r²SCAN+rVV10's value. RPBE, without dispersion, has the same sign as r²SCAN+rVV10.", "zero_point_term_to_add_eV": {"r²SCAN+rVV10": 0.02}}], "notes": ["In the potential, 1 of the 15 paths that were found reached the product with no saddle.", "No rate is given, since the barrier or the vibrations that were calculated don't support one."], "states": {"about": "All of these are r²SCAN+rVV10's, unless a key names another method. An atom's number is its place in the cell, and a bonded neighbour is any atom within about 1.3 times the sum of the covalent radii, which at a saddle can be a mere contact. Energies count from the surface before the step, with any arriving gas far away. An imaginary wavenumber is from DFT's curvature along a direction that the optimiser's model gave, so its size is a lower limit. A slab's gap and edges are those of the whole thin slab at its k-points, surface states and underside included, so they aren't the material's own. Where a molecule has no bound empty level, its LUMO is a state of its box. The dipole is the whole cell's, and is positive where its positive end is on top.", "in_order": [{"state": "the surface before the step", "is": "a minimum", "bonded_neighbours_Å": {"Al88": "N94 1.76, N82 1.83, N84 1.83", "N93": "Al87 1.76, Al76 1.83, Al78 1.83"}, "bader_charges_e": {"Al88": 2.44, "N93": -2.42}, "gap_eV": {"r²SCAN+rVV10": 3.15, "HSE06-D3(BJ)": 3.91}, "band_edges_from_the_vacuum_eV": {"r²SCAN+rVV10": {"highest_filled": -5.82, "lowest_empty": -2.67}, "HSE06-D3(BJ)": {"highest_filled": -6.32, "lowest_empty": -2.42}}, "dipole_e_Å": 0.0}, {"state": "the arriving gas", "is": "a molecule of WF₆", "lengths_Å": {"W97–F98": 1.84}, "bonded_neighbours_Å": {"W97": "F103 1.84, F102 1.84, F101 1.84, F98 1.84, F99 1.84, F100 1.84", "F98": "W97 1.84"}, "bader_charges_e": {"W97": 3.51, "F98": -0.58}, "homo_lumo_gap_eV": {"r²SCAN+rVV10": 5.94, "HSE06-D3(BJ)": 7.39}}, {"state": "the path's start", "is": "a minimum", "energy_eV": -4.04, "lengths_Å": {"W97–N93": 1.86, "F98–Al88": 1.82, "W97–F98": 2.2}, "bonded_neighbours_Å": {"Al88": "N94 1.81, N84 1.89, N82 1.90, F98 1.82", "N93": "W97 1.86, Al78 2.00, Al87 2.06, Al76 2.07", "W97": "F100 1.82, F101 1.83, F99 1.86, F103 2.11, F102 2.19, F98 2.20, N93 1.86", "F98": "Al88 1.82, W97 2.20"}, "bader_charges_e": {"Al88": 2.52, "N93": -1.86, "W97": 3.22, "F98": -0.83, "sum over the atoms from the gas": -0.95}, "gap_eV": {"r²SCAN+rVV10": 1.22, "HSE06-D3(BJ)": 2.09}, "dipole_e_Å": -0.36, "other_bonds_since_the_reactants": "Al87–F102 and Al89–F103 formed"}, {"state": "the saddle", "is": "a saddle", "energy_eV": -4.03, "lengths_Å": {"W97–N93": 1.85, "F98–Al88": 1.8, "W97–F98": 2.26}, "angles_deg": {"F98–W97–N93": 81, "W97–F98–Al88": 135}, "imaginary_wavenumber_per_cm": 120, "bonded_neighbours_Å": {"Al88": "F98 1.80, N94 1.83, N84 1.89, N82 1.90", "N93": "W97 1.85, Al78 2.00, Al76 2.06, Al87 2.19", "W97": "F100 1.82, F101 1.82, F99 1.87, F103 2.12, F102 2.19, F98 2.26, N93 1.85", "F98": "Al88 1.80, W97 2.26"}, "bader_charges_e": {"Al88": 2.52, "N93": -1.82, "W97": 3.21, "F98": -0.84, "sum over the atoms from the gas": -0.98}, "gap_eV": {"r²SCAN+rVV10": 1.28, "HSE06-D3(BJ)": 2.18}, "dipole_e_Å": -0.38, "other_bonds_since_the_reactants": "Al87–F102 and Al89–F103 formed, and Al87–N93 lengthened by over a fifth"}, {"state": "the path's end", "is": "a minimum", "energy_eV": -6.84, "lengths_Å": {"W97–N93": 1.85, "F98–Al88": 1.66, "W97–F98": 3.74}, "bonded_neighbours_Å": {"Al88": "F98 1.66, N94 1.88, N82 1.92, N84 1.95", "N93": "W97 1.85, Al78 1.91, Al76 1.95", "W97": "F99 1.83, F100 1.87, F102 2.26, F103 2.26, N93 1.85, N95 1.85", "F98": "Al88 1.66"}, "bader_charges_e": {"Al88": 2.54, "N93": -1.77, "W97": 2.9, "F98": -0.89, "sum over the atoms from the gas": -1.75}, "gap_eV": {"r²SCAN+rVV10": 3.09, "HSE06-D3(BJ)": 4.01}, "dipole_e_Å": -0.98, "other_bonds_since_the_reactants": "Al87–N94, Al87–F102, Al89–N96, Al89–F103, Al90–F101 and N95–W97 formed, and W97–F102 lengthened by over a fifth, and Al87–N93, Al89–N95, W97–F101 and W97–F103 parted"}]}, "structures": {"about": "Positions in Å of the reacting groups and the atoms that hold them, with the vacuum along +z. The slab is periodic in its plane, so two bonded atoms may be printed a cell apart. The minima and saddles are r²SCAN+rVV10's.", "the path's start": "Al76 2.69 1.44 14.05; Al78 5.54 3.01 13.93; N82 1.87 3.12 14.05; N84 4.54 4.58 13.98; Al87 5.37 -0.23 14.87; Al88 2.89 4.49 14.89; Al89 7.83 1.58 14.86; Al90 5.63 5.92 14.65; N93 4.53 1.64 14.99; N94 2.03 6.09 14.85; N95 7.10 3.20 14.75; W97 4.80 1.94 16.81; F98 3.45 3.63 16.38; F99 5.34 1.24 18.45; F100 3.14 1.49 17.42; F101 5.63 3.50 17.27; F102 4.91 -0.23 16.57; F103 6.79 1.31 16.49", "the saddle": "Al76 2.71 1.44 14.06; Al78 5.53 3.01 13.94; N82 1.88 3.14 14.05; N84 4.53 4.59 13.99; Al87 5.44 -0.35 14.89; Al88 2.87 4.52 14.90; Al89 7.83 1.58 14.87; Al90 5.63 5.91 14.65; N93 4.53 1.64 15.00; N94 2.00 6.13 14.85; N95 7.09 3.20 14.74; W97 4.81 1.92 16.80; F98 3.42 3.65 16.38; F99 5.36 1.22 18.45; F100 3.15 1.49 17.42; F101 5.62 3.49 17.25; F102 4.92 -0.26 16.57; F103 6.81 1.30 16.49", "the path's end": "Al76 2.79 1.50 14.16; Al78 5.34 3.18 13.89; N82 1.87 3.18 14.02; N84 4.46 4.83 14.06; Al87 5.73 -0.85 14.93; Al88 2.76 4.58 14.99; Al89 8.47 0.62 14.93; Al90 5.61 6.10 14.99; N93 4.48 1.93 15.04; N94 1.90 6.23 14.76; N95 6.86 3.20 15.04; W97 5.86 2.21 16.23; F98 2.60 4.02 16.55; F99 5.08 3.68 17.00; F100 6.10 1.76 18.03; F101 6.17 5.94 16.55; F102 5.57 -0.02 16.43; F103 7.87 1.21 16.43"}, "notes_on_the_results": {"doubts": ["Off the path, the search met a minimum at -4.18 eV in r²SCAN+rVV10, in which bonds have already changed (Al85–F103, Al87–F103 and N91–W97 formed, and W97–F103 parted). So there may be an easier way, and no value counts from it.", "By the path's end, Al87–F102, Al89–F103, Al90–F101 and N95–W97 formed, and W97–F102 lengthened by over a fifth, and W97–F101 and W97–F103 parted too. The equation doesn't show that, and the energies include it.", "Another proposed path, which might be lower, came to nothing in DFT. It reacted in another way first."]}, "run_times": ["search for the step's paths with the learned potential PET-MAD and D3(BJ) (103 atoms): 6,287 s on 16 vCPUs (AMD EPYC).", "first guesses at the step's saddles with the learned potential PET-MAD and D3(BJ) (103 atoms): 333 s on 16 vCPUs (AMD EPYC).", "searches for saddles and their ends with a learned potential, and not DFT, 3 runs (103 atoms): 27 to 380 s each on one shared H100.", "turning groups about their bonds, with no energies: 2 s on 4 vCPUs (Intel Xeon).", "relaxations with a learned potential, and not DFT, 2 runs (103 atoms): 30 to 66 s each on one shared H100.", "checks of the proposed structures with the learned potential PET-MAD and D3(BJ), 2 runs (103 atoms): 15 to 1,721 s each on 8 vCPUs (Intel Xeon).", "r²SCAN+rVV10 relaxation in our DFT code, with the learned potential PET-MAD choosing the steps, 8 runs (96 to 103 atoms): 33 to 263 s each on 16 vCPUs (AMD EPYC, Intel Xeon).", "r²SCAN+rVV10 single point in our DFT code, with a search for lower electronic states, 11 runs (96 to 103 atoms): 34 to 152 s each on 16 vCPUs (AMD EPYC, Intel Xeon).", "r²SCAN+rVV10 relaxation of a molecule in our DFT code, with the learned potential PET-MAD choosing the steps (7 atoms): 19 s on 8 vCPUs (AMD EPYC).", "r²SCAN+rVV10 single point of a molecule in our DFT code, with a search for lower electronic states (7 atoms): 31 s on 8 vCPUs (AMD EPYC).", "r²SCAN+rVV10 search for saddles and their ends in our DFT code, with the learned potential PET-MAD choosing the steps (103 atoms): 6,519 s on 16 vCPUs (Intel Xeon).", "search for the lowest product with the learned potential PET-MAD and D3(BJ) (103 atoms): 373 s on 16 vCPUs (AMD EPYC).", "rev-vdW-DF2 single point of a molecule in our DFT code, with a search for lower electronic states (7 atoms): 14 s on 8 vCPUs (AMD EPYC).", "RPBE single point of a molecule in our DFT code, with a search for lower electronic states (7 atoms): 11 s on 8 vCPUs (AMD EPYC).", "HSE06-D3(BJ) single point of a molecule in our DFT code, with a search for lower electronic states (7 atoms): 12 s on one H200.", "rev-vdW-DF2 single point in our DFT code, with a search for lower electronic states, 2 runs (96 to 103 atoms): 39 to 62 s each on 16 vCPUs (AMD EPYC).", "RPBE single point in our DFT code, with a search for lower electronic states, 2 runs (96 to 103 atoms): 17 to 20 s each on 16 vCPUs (AMD EPYC, Intel Xeon).", "HSE06-D3(BJ) single point in our DFT code, with a search for lower electronic states, 2 runs (96 to 103 atoms): 11 s each on one H100.", "rev-vdW-DF2 single points on 3 structures in our DFT code, with a search for lower electronic states (103 atoms): 71 s on 16 vCPUs (AMD EPYC).", "RPBE single points on 3 structures in our DFT code, with a search for lower electronic states (103 atoms): 46 s on 16 vCPUs (AMD EPYC).", "HSE06-D3(BJ) single points on 3 structures in our DFT code, with a search for lower electronic states (103 atoms): 42 s on one H100.", "r²SCAN+rVV10 force constants by finite differences in our DFT code, 5 runs (96 to 103 atoms): 433 to 1,162 s each on 16 vCPUs (AMD EPYC, Intel Xeon, Intel Xeon Platinum 8488C).", "r²SCAN+rVV10 force constants by finite differences in our DFT code (7 atoms): 131 s on 8 vCPUs (AMD EPYC).", "ωB97M-V single point in our DFT code, with a search for lower electronic states (103 atoms): 20 s on one H100."]}